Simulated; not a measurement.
{"series": "Permittivity and gap: rutile TiO₂ with n times 1 Mg for Ti and 1 O vacancy, in the lowest arrangement found, stress-free", "what_changes": "the share", "about": "These values are gathered from the members' own records, and the series may have further members that aren't given here. A pair of members is compared in the methods that have both. The methods disagree on it if two put it in opposite orders, each by more than any stated margin, and it's otherwise too close to tell if one is within that margin. Signs are counted likewise. A percentage is null where the mean size is within the margin. Agreement between methods doesn't show that they're right.", "quantities": [{"quantity": "1000 over the mean static permittivity", "methods_and_checks": [{"for": ["n = 0"], "about": "DFT in VASP at 0 K, in small ordered cells, from structures that the learned potential PET-MAD proposed. Each functional has its own relaxations. A ferroelectric cell's permittivity is that of one frozen domain. So a dopant or strain that makes it more polar can lower it here, and yet raise it at room temperature, by bringing the Curie point nearer. No such permittivity has a check against measurements. Of the checks against measurements that bear on such cells, r²SCAN+rVV10 passed 1 and missed 2, as the members' records say. Undoped rutile TiO₂ is much too soft here. Its permittivity in r²SCAN+rVV10 is about 270 along a and 440 along c, against a measured 90 and 167 at room temperature, and 115 and 251 at 4 K (Samara and Peercy). So it probably turns polar too readily with strain or dopants. In PBEsol even the stress-free crystal distorts, by its vibration at (½, ½, ¼), which the real one doesn't."}, {"for": ["n = 1 in 16 formula units, Ti₁₅MgO₃₁", "n = 1 in 12 formula units, Ti₁₁MgO₂₃", "n = 1 in 8 formula units, Ti₇MgO₁₅", "n = 2 in 8 formula units, Ti₆Mg₂O₁₄"], "about": "DFT in VASP at 0 K, in small ordered cells, from structures that the learned potential PET-MAD proposed. Each functional has its own relaxations. A ferroelectric cell's permittivity is that of one frozen domain. So a dopant or strain that makes it more polar can lower it here, and yet raise it at room temperature, by bringing the Curie point nearer. No such permittivity has a check against measurements. Of the checks against measurements that bear on such cells, r²SCAN+rVV10 passed 1 and missed 3, as the members' records say. It missed the check of changes with doping and alloying. A doped cell is one arrangement in one shape of cell, either of which can decide the sign of a change. Undoped rutile TiO₂ is much too soft here. Its permittivity in r²SCAN+rVV10 is about 270 along a and 440 along c, against a measured 90 and 167 at room temperature, and 115 and 251 at 4 K (Samara and Peercy). So it probably turns polar too readily with strain or dopants. In PBEsol even the stress-free crystal distorts, by its vibration at (½, ½, ¼), which the real one doesn't."}], "members": [{"member": "n = 0", "note": "Its own record lists a doubt.", "r²SCAN+rVV10": 3.1, "PBEsol": 2.1, "LDA": 4.1}, {"member": "n = 1 in 16 formula units, Ti₁₅MgO₃₁", "note": "By formal charges, its ions' shifts give a polarisation in µC/cm² of 8.8 in r²SCAN+rVV10, 13.3 in PBEsol and 8.3 in the LDA. Its own record lists a doubt.", "r²SCAN+rVV10": 4.1, "PBEsol": 5.2, "LDA": 5.5}, {"member": "n = 1 in 12 formula units, Ti₁₁MgO₂₃", "note": "By formal charges, its ions' shifts give a polarisation in µC/cm² of 10.7 in r²SCAN+rVV10, 15.7 in PBEsol and 11.8 in the LDA. Its own record lists a doubt.", "r²SCAN+rVV10": 5.5, "PBEsol": 5.5, "LDA": 6.5}, {"member": "n = 1 in 8 formula units, Ti₇MgO₁₅", "note": "By formal charges, its ions' shifts give a polarisation in µC/cm² of 14.5 in r²SCAN+rVV10, 16.1 in PBEsol and 15.5 in the LDA. Its own record lists a doubt.", "r²SCAN+rVV10": 12.7, "PBEsol": 9.6, "LDA": 14.2}, {"member": "n = 2 in 8 formula units, Ti₆Mg₂O₁₄", "note": "As the cell repeats, its added Mg atoms form endless rows of sites under 4.7 Å apart. By formal charges, its ions' shifts give a polarisation in µC/cm² of 15.5 in r²SCAN+rVV10, 15.6 in PBEsol and 16.2 in the LDA. Its own record lists a doubt.", "r²SCAN+rVV10": 43.2, "PBEsol": 41.7, "LDA": 40.5}], "agreement": {"margin": 0.5, "all methods": {"on_each_member's_sign": {"agree": 5, "disagree": 0}, "on_each_pair's_order": {"agree": 9, "disagree": 0, "too_close_to_tell": 1}}, "PBEsol against r²SCAN+rVV10": {"on_each_member's_sign": {"agree": 5, "disagree": 0}, "on_each_pair's_order": {"agree": 9, "disagree": 0, "too_close_to_tell": 1}, "mean_difference": -0.9, "mean_absolute_difference_as_percent_of_the_mean_size": 9.8, "mean_absolute_difference_in_changes_between_members_as_percent_of_their_mean_size": 11.1}, "LDA against r²SCAN+rVV10": {"on_each_member's_sign": {"agree": 5, "disagree": 0}, "on_each_pair's_order": {"agree": 10, "disagree": 0}, "mean_difference": 0.44, "mean_absolute_difference_as_percent_of_the_mean_size": 11.1, "mean_absolute_difference_in_changes_between_members_as_percent_of_their_mean_size": 9.9}}}, {"quantity": "the permittivity between fields of ±1 MV/cm along the most polarisable axis", "methods_and_checks": [{"for": ["n = 0"], "about": "DFT in VASP at 0 K, in small ordered cells, from structures that the learned potential PET-MAD proposed. Each functional has its own relaxations. Of the checks against measurements that bear on such cells, r²SCAN+rVV10 passed none and missed 1, as the members' records say."}, {"for": ["n = 1 in 16 formula units, Ti₁₅MgO₃₁", "n = 1 in 12 formula units, Ti₁₁MgO₂₃", "n = 1 in 8 formula units, Ti₇MgO₁₅", "n = 2 in 8 formula units, Ti₆Mg₂O₁₄"], "about": "DFT in VASP at 0 K, in small ordered cells, from structures that the learned potential PET-MAD proposed. Each functional has its own relaxations. Of the checks against measurements that bear on such cells, r²SCAN+rVV10 passed none and missed 1, as the members' records say. A doped cell is one arrangement in one shape of cell, either of which can decide the sign of a change."}], "members": [{"member": "n = 0", "note": "Its own record lists a doubt.", "r²SCAN+rVV10": 304.0, "PBEsol": 415.0, "LDA": 272.0}, {"member": "n = 1 in 16 formula units, Ti₁₅MgO₃₁", "note": "Its own record lists a doubt.", "r²SCAN+rVV10": 140.0, "PBEsol": 170.0, "LDA": 117.0}, {"member": "n = 1 in 12 formula units, Ti₁₁MgO₂₃", "note": "The field switches it in PBEsol. Its own record lists a doubt.", "r²SCAN+rVV10": 216.0, "PBEsol": 273.0, "LDA": 196.0}, {"member": "n = 1 in 8 formula units, Ti₇MgO₁₅", "note": "Its own record lists a doubt.", "r²SCAN+rVV10": 93.3, "PBEsol": 119.0, "LDA": 82.2}, {"member": "n = 2 in 8 formula units, Ti₆Mg₂O₁₄", "note": "As the cell repeats, its added Mg atoms form endless rows of sites under 4.7 Å apart. Its own record lists a doubt.", "r²SCAN+rVV10": 25.6, "PBEsol": 26.4, "LDA": 27.2}], "agreement": {"margin": 8.2, "all methods": {"on_each_member's_sign": {"agree": 5, "disagree": 0}, "on_each_pair's_order": {"agree": 10, "disagree": 0}}, "PBEsol against r²SCAN+rVV10": {"on_each_member's_sign": {"agree": 5, "disagree": 0}, "on_each_pair's_order": {"agree": 10, "disagree": 0}, "mean_difference": 44.9, "mean_absolute_difference_as_percent_of_the_mean_size": 28.8, "mean_absolute_difference_in_changes_between_members_as_percent_of_their_mean_size": 37.0}, "LDA against r²SCAN+rVV10": {"on_each_member's_sign": {"agree": 5, "disagree": 0}, "on_each_pair's_order": {"agree": 10, "disagree": 0}, "mean_difference": -16.9, "mean_absolute_difference_as_percent_of_the_mean_size": 11.3, "mean_absolute_difference_in_changes_between_members_as_percent_of_their_mean_size": 11.6}}}, {"quantity": "the gap, in eV", "methods_and_checks": [{"for": ["n = 0"], "about": "DFT in VASP at 0 K, in small ordered cells, from structures that the learned potential PET-MAD proposed. Each functional has its own relaxations, but for the hybrids and any G₀W₀, which are on the r²SCAN+rVV10 structures. Of the checks against measurements that bear on such cells, HSE06 passed 1 and missed none, as the members' records say."}, {"for": ["n = 1 in 16 formula units, Ti₁₅MgO₃₁", "n = 1 in 12 formula units, Ti₁₁MgO₂₃", "n = 1 in 8 formula units, Ti₇MgO₁₅", "n = 2 in 8 formula units, Ti₆Mg₂O₁₄"], "about": "DFT in VASP at 0 K, in small ordered cells, from structures that the learned potential PET-MAD proposed. Each functional has its own relaxations, but for the hybrids and any G₀W₀, which are on the r²SCAN+rVV10 structures. Of the checks against measurements that bear on such cells, HSE06 passed 1 and missed none, as the members' records say. A doped cell is one arrangement in one shape of cell, either of which can decide the sign of a change."}], "members": [{"member": "n = 0", "note": "Its own record lists a doubt.", "r²SCAN+rVV10": 2.21, "PBEsol": 1.87, "LDA": 1.84, "HSE06": 3.4, "dielectric-dependent hybrid": 3.0, "G₀W₀": 3.56}, {"member": "n = 1 in 16 formula units, Ti₁₅MgO₃₁", "note": "Its own record lists a doubt.", "r²SCAN+rVV10": 2.35, "PBEsol": 2.03, "LDA": 1.96, "HSE06": 3.55, "dielectric-dependent hybrid": 3.28}, {"member": "n = 1 in 12 formula units, Ti₁₁MgO₂₃", "note": "Its own record lists a doubt.", "r²SCAN+rVV10": 2.38, "PBEsol": 2.07, "LDA": 2.01, "HSE06": 3.58, "dielectric-dependent hybrid": 3.35}, {"member": "n = 1 in 8 formula units, Ti₇MgO₁₅", "note": "Its own record lists a doubt.", "r²SCAN+rVV10": 2.58, "PBEsol": 2.21, "LDA": 2.19, "HSE06": 3.78, "dielectric-dependent hybrid": 3.65}, {"member": "n = 2 in 8 formula units, Ti₆Mg₂O₁₄", "note": "As the cell repeats, its added Mg atoms form endless rows of sites under 4.7 Å apart. Its own record lists a doubt.", "r²SCAN+rVV10": 2.99, "PBEsol": 2.61, "LDA": 2.59, "HSE06": 4.22, "dielectric-dependent hybrid": 4.43}], "agreement": {"margin": 0.02, "all methods": {"on_each_member's_sign": {"agree": 5, "disagree": 0}, "on_each_pair's_order": {"agree": 10, "disagree": 0}}, "PBEsol against r²SCAN+rVV10": {"on_each_member's_sign": {"agree": 5, "disagree": 0}, "on_each_pair's_order": {"agree": 10, "disagree": 0}, "mean_difference": -0.344, "mean_absolute_difference_as_percent_of_the_mean_size": 13.7, "mean_absolute_difference_in_changes_between_members_as_percent_of_their_mean_size": 10.6}, "LDA against r²SCAN+rVV10": {"on_each_member's_sign": {"agree": 5, "disagree": 0}, "on_each_pair's_order": {"agree": 10, "disagree": 0}, "mean_difference": -0.384, "mean_absolute_difference_as_percent_of_the_mean_size": 15.3, "mean_absolute_difference_in_changes_between_members_as_percent_of_their_mean_size": 4.5}, "HSE06 against r²SCAN+rVV10": {"on_each_member's_sign": {"agree": 5, "disagree": 0}, "on_each_pair's_order": {"agree": 10, "disagree": 0}, "mean_difference": 1.2, "mean_absolute_difference_as_percent_of_the_mean_size": 48.1, "mean_absolute_difference_in_changes_between_members_as_percent_of_their_mean_size": 4.5}, "dielectric-dependent hybrid against r²SCAN+rVV10": {"on_each_member's_sign": {"agree": 5, "disagree": 0}, "on_each_pair's_order": {"agree": 10, "disagree": 0}, "mean_difference": 1.04, "mean_absolute_difference_as_percent_of_the_mean_size": 41.6, "mean_absolute_difference_in_changes_between_members_as_percent_of_their_mean_size": 80.4}}}]}